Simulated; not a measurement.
{"formula": "ZnInGaO4", "space_group": "R3m", "property": "point defect", "of": {"defect": "W on Ga's site"}, "method": {"name": "r²SCAN supercell at one k-point, searched from several starting structures in PBEsol, relaxed in VASP, given its energies by single points in our DFT code, corrected for its size, and set against HSE06's band edges, with VASP's changes of energy in a larger supercell of 175 atoms", "program": "VASP 6.6.1 for the supercells' structures, with our DFT code for their energies, our DFT code for the band edges and the permittivity, and pydefect 0.10.1 for the correction", "known_error": "Twenty-nine levels of Ti to Cu, nearly all in tetrahedral semiconductors, were 0.2 eV from measured ones on average, but both in gaps of over 3.5 eV were 0.8 too high; formation energies were 0.5 eV off for Schottky and Frenkel pairs, nearly all in halides, and a like calculation of neutral oxygen vacancies was 0.8 eV off; those tests had no larger supercell and no 4d or 5d guest. All those tests but the oxygen vacancies' had VASP's energies for the supercells, and not our DFT code's. The cells weren't relaxed again in our DFT code, which would usually change the energies only slightly. A capture's relaxation and emission peak are more sensitive to that."}, "notes": ["Charges from +3 to +1 were calculated, in a supercell of 63 atoms whose images lie 9.9 Å apart. There, at one mean-value k-point, away from Γ, VASP relaxed eleven defect structures with PBEsol, and then, with r²SCAN, the best at each charge that the defect held. A relaxation stops, often at its first step in the second functional, once it is predicted to gain under 4 meV more in the first or 8 meV in the second, and that gain is counted. One that runs out of steps may have up to 50 meV left. The size correction (after Kumagai and Oba) uses a static permittivity of 9.4 to 13.0 by axis.", "Where W has a partly filled d or f shell, its levels are less sure, since r²SCAN misplaces such a shell.", "Spin–orbit coupling is left out, though it is strong in the 5d shell of W, so any level or spin that involves that shell is less sure.", "The remaining notes are on the crystal's structure and ground state.", "The gap of an oxide of Zn, Cd, In or tetravalent Sn in r²SCAN is often half the real one."], "caution": "Some of these results are doubtful; see the notes after them.", "values": {"host_band_gap_eV": 3.01, "stable_charges": [3, 2, 1], "further_charges_may_be_stable": true, "transition_levels": [{"charges": "+3/+2", "above_valence_band_eV": 2.27, "below_conduction_band_eV": 0.74}, {"charges": "+2/+1", "above_valence_band_eV": null, "below_conduction_band_eV": null}], "formation_energy_with_fermi_level_at_valence_band_top_eV": {"+3": -5.69, "+2": -3.42, "+1": null}, "formation_energy_with_fermi_level_in_mid_gap_eV": -1.18, "growth_for_these_energies": {"favours_the_defect": "most", "chemical_potentials_from_elements_at_0_K_eV": {"W": -0.38, "Ga": -0.81}, "in_equilibrium_with": ["the phases into which the crystal would decompose, in its place", "solid In₂O₃ from the Materials Project", "solid ZnO from the Materials Project", "solid ZnGa₂O₄ from the Materials Project", "solid InO from Alexandria", "solid ZnWO₄ from the Materials Project"]}, "unpaired_electrons": {"+3": 0, "+2": 1}, "capture_of_a_carrier": {"charge_before": 2, "captures": "hole", "zero_phonon_line_eV": 2.27, "relaxation_energy_eV": 0.95, "mean_phonon_energy_meV": 80, "huang_rhys_factor": null, "classical_barrier_to_nonradiative_capture_eV": null, "emission_peak_if_radiative_eV": 1.32, "emission_width_at_300_K_eV": 0.68}}, "structure": {"cell": {"a": 3.311, "c": 25.764}, "sites": [["Zn", "3a", 0, 0, 0], ["In", "3a", 0, 0, 0.2157], ["Ga", "3a", 0, 0, 0.4316], ["O", "3a", 0, 0, 0.0977], ["O", "3a", 0, 0, 0.3553], ["O", "3a", 0, 0, 0.5074], ["O", "3a", 0, 0, 0.9235]], "relaxed_in": "r²SCAN", "starting_structure": "a calculated one from the Materials Project"}, "ground_state": {"method": "r²SCAN", "program": "our DFT code", "energy_above_hull_meV_per_atom": 22, "magnetic_order": "none"}, "notes_on_the_results": {"notes": ["Aligned by the mean electrostatic potential, HSE06's valence-band top lies 0.96 eV below r²SCAN's, and its conduction-band bottom 0.29 eV above r²SCAN's, whose gap is 1.76 eV with the supercell's settings. Unless it is said below, a deep level stays put while those edges move, so its depth changes by that edge's shift.", "The formation energies and levels are from single points in our DFT code with r²SCAN, at the same k-point, on the structures that VASP relaxed: the perfect cell's and the defect's at charges of +3 and +2. The elements' energies are our DFT code's too, as the chemical potentials are. The structures, the spins, the orbitals that decide which states count, the band masses, the changes in the larger supercell and the relaxation that follows a capture are VASP's. So are r²SCAN's own gap and band edges above, and the energy by which the perfect crystal traps a carrier, which therefore compares only roughly with the energies here.", "With r²SCAN, VASP also relaxed the states that are stable or nearly so in a larger supercell, of 175 atoms whose images lie 12.8 Å apart, and corrected them likewise. That changed their energies by +0.06 eV at +3 and +0.01 eV at +2. The results include those changes, while the structures, the relaxation that follows a capture and any other state's energy are the first cell's. Counting from the valence-band top, the first cell alone gave (+3/+2) at 2.32 eV; (+2/+1) not settled; (+1/0) not settled.", "The level (+2/+1) isn't given: a further electron may well be held like the one before it, but this method can't show how deeply. It isn't known whether the defect can turn negative.", "At a charge of +3, it has 5 O at 1.83 to 1.93 Å, where Ga had 5 O at 1.91 to 1.97 Å. At a charge of +2, with one unpaired electron and 82% of the atoms' spin on one W, it has 5 O at 1.83 to 2.00 Å, where Ga had 5 O at 1.91 to 1.97 Å.", "These energies put the crystal 22 meV per atom above its competing phases of other formulas, which is within the functional's error, so it is taken as level with them, which narrows the chemical potentials' range or fixes them.", "At a charge of +2 the defect can capture a hole from the valence-band top, which frees 2.27 eV. The atoms then move, by 1.8 amu^½ Å in mass-weighted distance, and give 0.95 eV to phonons, so the emission peaks at 1.32 eV. Of that relaxation, 0.38 eV is the correction for the cell's size, mostly for the ions' polarisation beyond it. The motion and its forces are only those within the cell. By the forces that set off that motion, the phonons' mean energy is 80 meV. That makes the band 0.65 eV wide at half its height in the cold, and 0.68 eV at 300 K. The classical barrier to capture and the Huang–Rhys factor are too sensitive to the small forces that were left on the initial structure to be given. Any error in HSE06's gap passes into these energies. Stiff modes rule the phonons' mean energy, so a Huang–Rhys factor made from it would be a lower bound. This isn't the light of a transition within W's own d or f shells, which wasn't calculated. The hole is taken from its band's edge, though by this method it first traps itself in this crystal, by perhaps 0.25 eV, which would lower the zero-phonon line by as much. In our tests in GaN, this method's emission peaks were 0.15 to 0.9 eV too low.", "Whether a charge more negative than +1 is stable isn't known, since that turns on an energy that this method can't give.", "These numbers aren't settled, and are only for information. With the Fermi level at the valence-band top, the formation energy came out at −0.52 eV or less at a charge of +1 and 2.46 eV or less at 0. A bound isn't a run's energy, but that of the next charge with a weakly bound carrier added.", "O₂ is taken as no richer than at 1000 K and 1 bar, and all else is at 0 K. With the Fermi level less than 1.90 eV above the valence-band top its energy is below zero, so it would form until it had pushed the Fermi level back.", "The size correction reaches 1.8 eV in the first supercell, so the energy at a charge of +3 is less sure. Each charge's spin was chosen at a k-point that splits degenerate levels, and in PBEsol unless another came close there, so a higher one may be the true one. Only the nearest neighbours are listed, so longer bonds may be left out. HSE06 often makes so wide a gap too narrow, by a few tenths of an eV or, in the widest, by over 2 eV, so levels may lie further from one edge or both than is given, and one just inside the true gap may be missed. The edges' error also passes into the formation energies of charged states, and of those with a shallow or localised carrier.", "This defect has no settled list of stable charges in HSE06, so the functionals aren't compared on those, or on whether it has donor or acceptor levels. The one level that can be compared is (+3/+2): r²SCAN and HSE06 put it 75% and 63% of the way up their gaps, and differ by 12% of the gap. Levels that aren't settled in r²SCAN or HSE06 are left out of this comparison, and the functionals may differ more on those. These results aren't independent: the hybrid starts from r²SCAN's structures and spins and tries no other charge, and r²SCAN takes HSE06's band edges. The defect wasn't calculated in DD-RSH-CAM. The programs differ too, since r²SCAN's energies are our DFT code's and a hybrid's are VASP's, which can account for part of any disagreement. In r²SCAN, the two programs put this defect's levels up to 0.12 eV apart, or 4.0% of the gap."]}, "run_times": {"this_property": ["Our DFT code, r²SCAN single point, 4 runs: from 4 s (7 atoms, 121 k-points) to 72 s (63 atoms, 1 k-point, spin-polarised, charged cell) on 4 vCPUs, summing to 1.7 min.", "Our DFT code, HSE06 single point with band energies (7 atoms, 121 k-points, bands at 3 k-points): 31 s on 16 vCPUs (AMD EPYC).", "Our DFT code, r²SCAN single point with band energies (7 atoms, 432 k-points, bands at 4 k-points): 5 s on 4 vCPUs (AMD EPYC).", "Our DFT code, r²SCAN DFPT Γ-point phonons, permittivity and Born charges with their ground state (7 atoms, 256 k-points, further k-points of its own for the field's response): 15 s on 16 vCPUs (AMD EPYC).", "pydefect, finite-size charge corrections, 17 runs: 1 to 4 s each on 4 vCPUs (AMD EPYC), summing to 35 s.", "Its runs, timed or not, include those on the perfect crystal, and any on an element, but not those behind its hull of competing phases."]}}